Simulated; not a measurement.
{"formula": "LaNi2Rh3", "space_group": "P6/mmm", "property": "orbital make-up of the electronic states", "method": {"name": "r²SCAN, with Löwdin's projections of the states", "program": "our DFT code", "known_error": "In our tests on 61 crystals, our DFT code and VASP agreed within 0.05 eV on a centre and 1 point on a share nine times in ten, but another choice of orbitals often changes a share by 10 to 60% of itself, and typically moves a centre by 0.1 eV, or by 0.3 for an early metal's d and 0.7 for a metal's p."}, "notes": ["Our DFT code projects the states on free atoms' orbitals, made orthogonal by Löwdin's method, and our own script averages over energy, so counts and shares are approximate.", "A shell's centre is the mean energy of the middle 80% of its filled states, over all its element's atoms, and its marks are the means around their 10% and 90% points. Its count includes its share of the bonds, so a formally empty shell has one too.", "Energies are from the Fermi level, and states are counted down to −12 eV, or −17 for La 5d. A shell may have gaps between its marks, so its centre is a mean and needn't be a level. Weight in a distant band can pull a mark far out, and the centre too.", "Densities of states are of both spins, and are converged to about 5%, except beside narrow peaks and in dips. Those at the Fermi level are averaged over about 0.1 eV, so beside a steep edge they take in its tail.", "The rest of the states lies in shells that aren't named, such as most elements' outer s, or in no orbital, as between the atoms. Most metals' empty p shells aren't projected on, so their neighbours' counts and shares take in part of that weight.", "The d shell of La is wide enough to take in part of the neighbours' states, so its weight in the filled states and at the Fermi level can be too high.", "The f shell of La is empty in the free atom, so its count is mixed in from other states, and its weight in the filled states and at the Fermi level depends much on the projection."], "values": {"filled_shells": {"La 5d": {"electrons_per_atom": 2.2, "centre_eV": -2.57, "lower_mark_eV": -4.7, "upper_mark_eV": -0.7}, "La 4f": {"electrons_per_atom": 0.2, "centre_eV": -1.69, "lower_mark_eV": -3.8, "upper_mark_eV": -0.3}, "Ni 3d": {"electrons_per_atom": 8.8, "centre_eV": -1.68, "lower_mark_eV": -3.6, "upper_mark_eV": -0.5}, "Rh 4d": {"electrons_per_atom": 8.3, "centre_eV": -2.58, "lower_mark_eV": -4.6, "upper_mark_eV": -0.6}}, "states_at_the_fermi_level_per_eV_per_atom": 0.94, "mean_states_per_eV_per_atom_in_ranges_from_the_fermi_level": {"−1.5 to 0 eV": 1.96, "−0.3 to 0 eV": 1.05, "0 to 0.3 eV": 0.86, "0 to 1.5 eV": 0.65}, "shares_at_the_fermi_level_percent": {"Rh 4d": 53, "Ni 3d": 33, "La 5d": 4, "La 4f": 1, "the rest": 9}, "states_at_the_fermi_level_per_eV_per_atom_of_its_element": {"La 5d": 0.24, "La 4f": 0.063, "Ni 3d": 0.94, "Rh 4d": 0.99}}, "structure": {"cell": {"a": 5.257, "c": 4.008}, "sites": [["La", "1a", 0, 0, 0], ["Ni", "2c", "1/3", "2/3", 0], ["Rh", "3g", 0.5, 0, 0.5]], "relaxed_in": "r²SCAN", "starting_structure": "a calculated one from the Materials Project"}, "ground_state": {"method": "r²SCAN", "program": "our DFT code", "energy_above_hull_meV_per_atom": 6, "magnetic_order": "none"}, "notes_on_the_results": {"notes": ["Within 1.5 eV of the Fermi level the density of states, per eV and atom and averaged over about 0.1 eV, is highest (3.43) at −0.90 eV. It stays above half of that from −1.13 to −0.43 eV. Within 1.5 eV of the Fermi level it is lowest (0.42) at +1.10 eV."]}, "run_times": {"this_property": ["Our DFT code, r²SCAN single point with density of states (6 atoms, 576 k-points, 3,600-point k-mesh for the density of states): 30 s on 4 vCPUs (AMD EPYC)."]}}